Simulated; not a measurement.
{"formula": "ScAl7N8", "space_group": "Cm", "property": "a dopant's or impurity's charge states, levels and formation energy", "of": {"defect": "V on Al's site", "site": ["Al", "2a", 0.5068, 0, 0.0055]}, "series": ["Guests on Al's site in ScAl7N8 (Cm)", "V on Al's site in different crystals"], "results": {"r²SCAN": {"method": {"name": "r²SCAN supercell at one k-point, searched from several starting structures in PBEsol, corrected for its size, and set against HSE06's band edges, with the energies of the states that are stable or nearly so from a larger supercell of 128 atoms", "program": "VASP 6.6.1 for the supercells and the alignment of the band edges, and our DFT code for the host's permittivities, gap in HSE06 and competing phases, with our own scripts for the search, the relaxations and the size correction", "known_error": "As it's run here, against 45 measured levels of 3d metals on a site (19 in Si or Ge), this method was 0.21 eV off on average, or 17% of the gap (101% at worst), and mostly too high, where guessing mid-gap is 24% off. Any that it didn't find in the gap (8) count as at its edge. That missed our pass mark, since it often mistook the change from one guest to another. As it's run here, 30 levels of 3d metals were 0.19 eV from measured ones on average, or 22% of their mean depth, and mostly too high. Any that it didn't find in the gap (1) count as at its edge. The tests of the method as it's run here weren't blind: the calculation, and our rules for which values count, were refined after results on those cases had been seen, though nothing was fitted to them. With earlier builds and no larger supercell, a blind test passed our mark on 28 levels of Ti to Cu, nearly all in tetrahedral semiconductors, whose depths were 0.18 eV from measured ones on average (21% of the mean depth), though both in gaps of over 3.5 eV were 0.8 eV too high. Formation energies were checked only for 8 interstitial 3d metals in Si, and were 0.43 eV (16%) from measured ones on average, and mostly too low.", "formation_energies": "They are VASP's, all lowered by 0.15 eV, which is our DFT code's difference from it on single points at a charge of +1, each with its own elements. That is because VASP's PAW files here are lighter."}, "values": {"host_band_gap_in_HSE06_eV": 5.35, "stable_charges": [2, 1, 0, -1, -2], "transition_levels": [{"charges": "+2/+1", "above_valence_band_eV": 1.82, "below_conduction_band_eV": 3.53}, {"charges": "+1/0", "above_valence_band_eV": 2.76, "below_conduction_band_eV": 2.59}, {"charges": "0/-1", "above_valence_band_eV": 4.34, "below_conduction_band_eV": 1.01}, {"charges": "-1/-2", "above_valence_band_eV": 5.15, "below_conduction_band_eV": 0.2}], "formation_energy_with_fermi_level_at_valence_band_top_eV": {"+2": -3.37, "+1": -1.55, "0": 1.21, "-1": 5.55, "-2": 10.7, "-3": 16.7}, "formation_energy_with_fermi_level_in_mid_gap_eV": 1.12, "growth_for_these_energies": {"favours_the_defect": "most", "chemical_potentials_from_elements_at_0_K_eV": {"V": -0.57, "Al": -1.12}, "in_equilibrium_with": ["the phases into which the crystal would decompose, in its place", "solid VN from the Materials Project", "solid AlN from the Materials Project"]}, "unpaired_electrons": {"+2": 0, "+1": 1, "0": 2, "-1": 3, "-2": 4}, "capture_of_a_carrier": {"charge_before": 0, "captures": "hole", "zero_phonon_line_eV": 2.76, "relaxation_energy_eV": 0.73, "mean_phonon_energy_meV": 82, "huang_rhys_factor": 8.9, "classical_barrier_to_nonradiative_capture_eV": 1.41, "emission_peak_if_radiative_eV": 2.03, "emission_width_at_300_K_eV": 0.6}}, "bader_charges": {"method": "Bader's partition of r²SCAN's density in our DFT code, on VASP's structures and spins, in units of e. They are usually much smaller than formal charges.", "by_the_cell's_charge": {"+2": {"guest": 2.03, "atom_that_it_replaces": 2.5, "nearest_neighbours": [{"element": "N", "count": 4, "mean_charge": -1.96, "in_the_perfect_crystal": -2.42}]}, "+1": {"guest": 1.88, "atom_that_it_replaces": 2.5, "nearest_neighbours": [{"element": "N", "count": 4, "mean_charge": -2.1, "in_the_perfect_crystal": -2.42}]}, "0": {"guest": 1.68, "atom_that_it_replaces": 2.5, "nearest_neighbours": [{"element": "N", "count": 4, "mean_charge": -2.22, "in_the_perfect_crystal": -2.42}]}, "−1": {"guest": 1.39, "atom_that_it_replaces": 2.5, "nearest_neighbours": [{"element": "N", "count": 4, "mean_charge": -2.29, "in_the_perfect_crystal": -2.42}]}, "−2": {"guest": 1.0, "atom_that_it_replaces": 2.5, "nearest_neighbours": [{"element": "N", "count": 4, "mean_charge": -2.33, "in_the_perfect_crystal": -2.42}]}}}, "second_code": {"method": "Our DFT code repeated the stable states in r²SCAN as single points on VASP's structures and spins, with its own PAW files and its own energies of the elements. It then searched each for a lower electronic state, with the spin free and the atoms held. The structures, the band edges, any change in a larger supercell and any hydrogen-like estimate are taken from the first calculation, so those aren't checked.", "levels_above_valence_band": {"(+2/+1)": {"VASP_eV": 1.82, "dft_eV": 1.86, "difference_as_percent_of_the_gap": 0.8}, "(+1/0)": {"VASP_eV": 2.76, "dft_eV": 2.79, "difference_as_percent_of_the_gap": 0.6}, "(0/−1)": {"VASP_eV": 4.34, "dft_eV": 4.36, "difference_as_percent_of_the_gap": 0.4}, "(−1/−2)": {"VASP_eV": 5.15, "dft_eV": 5.17, "difference_as_percent_of_the_gap": 0.5}}, "formation_energy_from_the_elements_in_mid_gap": {"VASP_eV": 1.82, "dft_eV": 1.67, "difference_as_percent": -8.3}, "search_by_charge": {"+2": "It found no state more than 0.05 eV lower.", "+1": "It found no state more than 0.05 eV lower.", "0": "It found no state more than 0.05 eV lower.", "−1": "It found no state more than 0.05 eV lower.", "−2": "It found no state more than 0.05 eV lower."}}, "g0w0": {"method": "Our DFT code ran G₀W₀ from r²SCAN, without spin–orbit coupling, on the host's own cell, with a k-mesh of 3×3×3, and on the defect's closed shells, with the supercell's 64 sites and one k-point. A closed shell's quasiparticle gives the level with the atoms held, and our own code corrects that for the cell's size, taking its charge as a point. VASP's energy of the relaxation that follows is added where an electron leaves, and subtracted where one arrives. A level that takes several electrons at once is the mean of its steps. These levels weren't converged in the cell's size or checked against measurements, and a d or f level can depend strongly on the functional from which G₀W₀ starts.", "host's_gap_eV": 5.98, "levels": {"(+2/+1)": {"r²SCAN's_level_as_percent_of_HSE06's_gap": 34, "as_percent_of_its_gap": 32, "steps": [{"from_charge": 2, "to_charge": 1, "G₀W₀'s_level_with_the_atoms_held_eV": 2.65, "r²SCAN's_relaxation_energy_eV": 0.72, "change_in_a_larger_supercell_eV": -0.01}]}}}}, "HSE06": {"method": {"name": "HSE06 supercell at one k-point, with the atoms relaxed from where r²SCAN left them after a search in PBEsol, and corrected for its size, with r²SCAN's changes of energy in a larger supercell of 128 atoms", "program": "Our DFT code, after the semilocal runs in VASP 6.6.1, with our own scripts for the search, the relaxations and the size correction", "known_error": "As it's run here, against 45 measured levels of 3d metals on a site (19 in Si or Ge), this method was 0.18 eV off on average, or 16% of the gap (101% at worst), where guessing mid-gap is 24% off. Any that it didn't find in the gap (7) count as at its edge. That missed our pass mark, since it often mistook the change from one guest to another. As it's run here, 30 levels of 3d metals were 0.18 eV from measured ones on average, or 21% of their mean depth. Any that it didn't find in the gap (5) count as at its edge. The tests of the method as it's run here weren't blind: the calculation, and our rules for which values count, were refined after results on those cases had been seen, though nothing was fitted to them."}, "values": {"host_band_gap_eV": 5.35, "stable_charges": [2, 1, 0, -1, -2], "transition_levels": [{"charges": "+2/+1", "above_valence_band_eV": 1.43, "below_conduction_band_eV": 3.91}, {"charges": "+1/0", "above_valence_band_eV": 2.46, "below_conduction_band_eV": 2.89}, {"charges": "0/-1", "above_valence_band_eV": 4.27, "below_conduction_band_eV": 1.08}, {"charges": "-1/-2", "above_valence_band_eV": 5.16, "below_conduction_band_eV": 0.18}]}}, "DD-RSH-CAM": {"method": {"name": "DD-RSH-CAM supercell at one k-point, with the atoms relaxed from where r²SCAN left them after a search in PBEsol, and corrected for its size, with r²SCAN's changes of energy in a larger supercell of 128 atoms", "program": "Our DFT code, after the semilocal runs in VASP 6.6.1, with our own scripts for the search, the relaxations and the size correction", "known_error": "As it's run here, against 42 measured levels of 3d metals on a site (19 in Si or Ge), this method was 0.23 eV off on average, or 19% of the gap (89% at worst), where guessing mid-gap is 24% off. Any that it didn't find in the gap (7) count as at its edge. That missed our pass mark, since it often mistook the change from one guest to another. It gave no value for 3 more. As it's run here, 27 levels of 3d metals were 0.44 eV from measured ones on average, or 51% of their mean depth. We count that as a miss. Any that it didn't find in the gap (7) count as at its edge. It gave no value for 3 more, which may be the harder ones. The tests of the method as it's run here weren't blind: the calculation, and our rules for which values count, were refined after results on those cases had been seen, though nothing was fitted to them."}, "values": {"host_band_gap_eV": 6.0, "stable_charges": [2, 1, 0, -1, -2], "transition_levels": [{"charges": "+2/+1", "above_valence_band_eV": 1.42, "below_conduction_band_eV": 4.58}, {"charges": "+1/0", "above_valence_band_eV": 2.46, "below_conduction_band_eV": 3.55}, {"charges": "0/-1", "above_valence_band_eV": 4.8, "below_conduction_band_eV": 1.21}, {"charges": "-1/-2", "above_valence_band_eV": 5.96, "below_conduction_band_eV": 0.04}], "capture_of_a_carrier": {"charge_before": 1, "captures": "electron", "zero_phonon_line_eV": 3.55, "relaxation_energy_eV": 0.92, "mean_phonon_energy_meV": 94, "huang_rhys_factor": 9.8, "classical_barrier_to_nonradiative_capture_eV": 1.86, "emission_peak_if_radiative_eV": 2.62, "emission_width_at_300_K_eV": 0.71}}}}, "formation_energy_from_the_elements_in_mid_gap": {"about": "The guest comes from its element at 0 K, and any atom that it replaces returns to its own, so no compound limits their chemical potentials. The Fermi level is in the middle of HSE06's gap, and each method has its own lowest charge there. The elements have r²SCAN's structures and magnetic orders in each method, but for weak moments and moves worth under 0.05 eV, and any change that r²SCAN found in a larger supercell is added in each. Unless it's noted otherwise, the r²SCAN and rev-vdW-DF2 values are VASP's, shifted by our DFT code's difference from it on single points in r²SCAN. The HSE06 value comes from the same code and supercells as its levels, with no dispersion forces. The rev-vdW-DF2 value comes from single points in VASP on r²SCAN's structures and spins, at each charge within 0.5 eV of the lowest in r²SCAN. HSE06's and rev-vdW-DF2's formation energies haven't been checked against measurements. The charge in mid-gap is +1 in r²SCAN, 0 in HSE06, +1 in rev-vdW-DF2. HSE06's value rests on elemental V, and a hybrid is poorly suited to a metal with partly filled d bands.", "r²SCAN": {"program": "VASP, shifted towards our DFT code", "charge": 1, "energy_eV": 1.67}, "HSE06": {"program": "our DFT code", "charge": 0, "energy_eV": 1.05, "by_charge_with_fermi_level_at_valence_band_top_eV": {"+2": -2.85, "+1": -1.41, "0": 1.05, "−1": 5.32, "−2": 10.48}}, "rev-vdW-DF2": {"program": "VASP, shifted towards our DFT code", "charge": 1, "energy_eV": 1.98}, "agreement": {"on_the_sign": "they agree", "spread_eV": 0.93, "spread_as_percent_of_the_mean_size": 59}}, "explaining_quantities": {"about": "These are for the first supercell, and the charges that came out stable, except those whose energy is only an estimate. Each functional relaxes from the last one's structure, and stops once it's predicted to gain under 8 meV more (16 in r²SCAN, after its first step), so distances may be a few hundredths of an Å off its own minimum, or still the last one's. One k-point can split bonds that should be equal, by as much as 6% for a soft centre in a narrow gap, and so a splitting of that size doesn't show a real distortion. A guest's move off its site may be false too. Orbitals are Kohn–Sham ones at the supercell's one k-point, which misses the band edges, and count from that functional's own valence-band top with no correction for the cell's charge, so they aren't transition levels. The nearest atoms needn't all be bonded.", "host_band_edges_on_r²SCAN's_structure_with_the_mean_potentials_aligned": {"r²SCAN": {"valence_band_top_eV": 0.0, "conduction_band_bottom_eV": 4.67}, "HSE06": {"valence_band_top_eV": -0.62, "conduction_band_bottom_eV": 4.72}}, "host_static_permittivity_in_r²SCAN_principal_values": [8.4, 8.5, 10.1], "r²SCAN": {"moments_and_shares": "within VASP's atomic spheres", "nearest_atoms_of_the_replaced_atom_Å": {"N": [1.87, 1.87, 1.93, 1.95]}, "by_charge": {"+2": {"no_atom_moved_in_this_functional": true, "nearest_atoms_Å": {"N": [1.8, 1.8, 1.86, 1.87]}, "guest_off_its_site_Å": 0.01, "largest_move_of_a_host_atom_Å": 0.11, "the_cell's_moment_μB": 0, "highest_filled_orbital": {"eV": -0.17, "percent_on_the_guest": 1}, "lowest_empty_orbital": {"eV": 2.13, "percent_on_the_guest": 82}}, "+1": {"nearest_atoms_Å": {"N": [1.87, 1.87, 1.93, 1.97]}, "guest_off_its_site_Å": 0.06, "largest_move_of_a_host_atom_Å": 0.05, "the_cell's_moment_μB": 1, "moment_on_the_guest_μB": 0.97, "highest_filled_orbital": {"eV": 1.65, "percent_on_the_guest": 82}, "lowest_empty_orbital": {"eV": 2.5, "percent_on_the_guest": 80}}, "0": {"nearest_atoms_Å": {"N": [1.95, 1.95, 2.03, 2.1]}, "guest_off_its_site_Å": 0.09, "largest_move_of_a_host_atom_Å": 0.13, "the_cell's_moment_μB": 2, "moment_on_the_guest_μB": 1.79, "highest_filled_orbital": {"eV": 2.28, "percent_on_the_guest": 81}, "lowest_empty_orbital": {"eV": 3.74, "percent_on_the_guest": 66}}, "-1": {"nearest_atoms_Å": {"N": [2.01, 2.02, 2.14, 2.21]}, "guest_off_its_site_Å": 0.12, "largest_move_of_a_host_atom_Å": 0.23, "the_cell's_moment_μB": 3, "moment_on_the_guest_μB": 2.29, "highest_filled_orbital": {"eV": 3.28, "percent_on_the_guest": 67}, "lowest_empty_orbital": {"eV": 4.27, "percent_on_the_guest": 69}}, "-2": {"nearest_atoms_Å": {"N": [2.12, 2.13, 2.13, 2.2]}, "guest_off_its_site_Å": 0.16, "largest_move_of_a_host_atom_Å": 0.34, "the_cell's_moment_μB": 4, "moment_on_the_guest_μB": 2.58, "highest_filled_orbital": {"eV": 3.38, "percent_on_the_guest": 67}, "lowest_empty_orbital": {"eV": 4.73, "percent_on_the_guest": 78}}}}, "HSE06": {"moments_and_shares": "Hirshfeld's and Voronoi's, in our DFT code", "nearest_atoms_of_the_replaced_atom_Å": {"N": [1.88, 1.88, 1.93, 1.96]}, "by_charge": {"+2": {"nearest_atoms_Å": {"N": [1.78, 1.78, 1.83, 1.86]}, "guest_off_its_site_Å": 0.01, "largest_move_of_a_host_atom_Å": 0.13, "the_cell's_moment_μB": 0, "highest_filled_orbital": {"eV": -0.2, "percent_on_the_guest": 0}, "lowest_empty_orbital": {"eV": 3.38, "percent_on_the_guest": 68}}, "+1": {"nearest_atoms_Å": {"N": [1.85, 1.85, 1.91, 1.95]}, "guest_off_its_site_Å": 0.06, "largest_move_of_a_host_atom_Å": 0.06, "the_cell's_moment_μB": 1, "moment_on_the_guest_μB": 0.92, "highest_filled_orbital": {"eV": 0.97, "percent_on_the_guest": 59}, "lowest_empty_orbital": {"eV": 3.86, "percent_on_the_guest": 68}}, "0": {"nearest_atoms_Å": {"N": [1.93, 1.93, 2.01, 2.08]}, "guest_off_its_site_Å": 0.1, "largest_move_of_a_host_atom_Å": 0.11, "the_cell's_moment_μB": 2, "moment_on_the_guest_μB": 1.76, "highest_filled_orbital": {"eV": 1.69, "percent_on_the_guest": 65}, "lowest_empty_orbital": {"eV": 4.85, "percent_on_the_guest": 45}}, "-1": {"nearest_atoms_Å": {"N": [2.0, 2.04, 2.12, 2.21]}, "guest_off_its_site_Å": 0.12, "largest_move_of_a_host_atom_Å": 0.22, "the_cell's_moment_μB": 3, "moment_on_the_guest_μB": 2.38, "highest_filled_orbital": {"eV": 3.27, "percent_on_the_guest": 54}, "lowest_empty_orbital": {"eV": 5.36, "percent_on_the_guest": 44}}, "-2": {"nearest_atoms_Å": {"N": [2.11, 2.13, 2.13, 2.22]}, "guest_off_its_site_Å": 0.15, "largest_move_of_a_host_atom_Å": 0.33, "the_cell's_moment_μB": 4, "moment_on_the_guest_μB": 2.79, "highest_filled_orbital": {"eV": 3.62, "percent_on_the_guest": 50}, "lowest_empty_orbital": {"eV": 5.98, "percent_on_the_guest": 34}}}}, "DD-RSH-CAM": {"moments_and_shares": "Hirshfeld's and Voronoi's, in our DFT code", "nearest_atoms_of_the_replaced_atom_Å": {"N": [1.87, 1.87, 1.94, 1.96]}, "by_charge": {"+2": {"nearest_atoms_Å": {"N": [1.77, 1.77, 1.82, 1.85]}, "guest_off_its_site_Å": 0.01, "largest_move_of_a_host_atom_Å": 0.13, "the_cell's_moment_μB": 0, "highest_filled_orbital": {"eV": -0.22, "percent_on_the_guest": 0}, "lowest_empty_orbital": {"eV": 4.58, "percent_on_the_guest": 67}}, "+1": {"nearest_atoms_Å": {"N": [1.85, 1.85, 1.91, 1.95]}, "guest_off_its_site_Å": 0.05, "largest_move_of_a_host_atom_Å": 0.06, "the_cell's_moment_μB": 1, "moment_on_the_guest_μB": 0.96, "highest_filled_orbital": {"eV": 0.08, "percent_on_the_guest": 31}, "lowest_empty_orbital": {"eV": 4.98, "percent_on_the_guest": 67}}, "0": {"nearest_atoms_Å": {"N": [1.94, 1.94, 2.01, 2.08]}, "guest_off_its_site_Å": 0.08, "largest_move_of_a_host_atom_Å": 0.11, "the_cell's_moment_μB": 2, "moment_on_the_guest_μB": 1.8, "highest_filled_orbital": {"eV": 0.73, "percent_on_the_guest": 45}, "lowest_empty_orbital": {"eV": 5.96, "percent_on_the_guest": 42}}, "-1": {"nearest_atoms_Å": {"N": [2.03, 2.05, 2.14, 2.22]}, "guest_off_its_site_Å": 0.11, "largest_move_of_a_host_atom_Å": 0.23, "the_cell's_moment_μB": 3, "moment_on_the_guest_μB": 2.49, "highest_filled_orbital": {"eV": 3.02, "percent_on_the_guest": 56}, "lowest_empty_orbital": {"eV": 6.58, "percent_on_the_guest": 32}}, "-2": {"nearest_atoms_Å": {"N": [2.12, 2.14, 2.14, 2.24]}, "guest_off_its_site_Å": 0.14, "largest_move_of_a_host_atom_Å": 0.34, "the_cell's_moment_μB": 4, "moment_on_the_guest_μB": 2.86, "highest_filled_orbital": {"eV": 3.82, "percent_on_the_guest": 50}, "lowest_empty_orbital": {"eV": 6.99, "percent_on_the_guest": 5}}}}}, "structure": {"host": {"relaxed_in": "r²SCAN", "relaxed_by": "our DFT code", "cell": {"a": 10.037, "b": 6.322, "c": 7.426, "beta": 132.42}, "sites": [["Sc", "2a", 0, 0, 0], ["Al", "2a", 0.0914, 0, 0.6677], ["Al", "2a", 0.5068, 0, 0.0055], ["Al", "2a", 0.5827, 0, 0.6645], ["Al", "4b", 0.2545, 0.253, 0.5017], ["Al", "4b", 0.3413, 0.2476, 0.1728], ["N", "2a", 0.2063, 0, 1.0004], ["N", "2a", 0.2828, 0, 0.6684], ["N", "2a", 0.7005, 0, 0.0034], ["N", "2a", 0.7621, 0, 0.6476], ["N", "4b", 0.0329, 0.2643, 0.1804], ["N", "4b", 0.4455, 0.2523, 0.5034]], "starting_structure": "an ordered model of a disordered alloy, made by putting other elements into a structure from the Materials Project or the Crystallography Open Database and relaxing it with the learned potential PET-OMat"}, "defect_in_r²SCAN": {"supercell_vectors_Å": [[-5.012, 6.322, 5.48], [5.012, 6.322, -5.48], [-5.026, 6.322, -5.484]], "the_16_nearest_atoms_from_the_guest_by_charge_Å": {"+2": [["N", -0.58, 1.4, 0.96], ["N", -0.58, -1.41, 0.96], ["N", 1.86, 0.0, 0.01], ["N", -0.53, 0.0, -1.79], ["N", -2.95, 0.0, -0.02], ["Al", -2.5, 0.0, -1.85], ["Al", -2.54, 1.56, 0.93], ["Al", 2.48, 0.0, -1.91], ["Al", -2.54, -1.57, 0.93], ["Al", 2.54, -1.64, 0.95], ["Al", 2.54, 1.64, 0.95], ["Sc", -0.04, 3.17, -0.02], ["Sc", -0.04, -3.18, -0.02], ["Al", 0.03, 1.56, 2.78], ["Al", 0.03, -1.56, 2.79], ["Al", 0.02, 1.65, -2.77]], "+1": [["N", -0.57, -1.47, 1.01], ["N", -0.57, 1.47, 1.01], ["N", -0.5, 0.0, -1.87], ["N", 1.97, 0.0, 0.0], ["N", -2.89, 0.0, -0.02], ["Al", -2.44, 0.0, -1.85], ["Al", -2.48, -1.57, 0.94], ["Al", -2.48, 1.58, 0.95], ["Al", 2.53, 0.0, -1.87], ["Sc", 0.01, -3.17, 0.0], ["Sc", 0.01, 3.17, 0.0], ["Al", 2.57, -1.61, 0.94], ["Al", 2.57, 1.61, 0.94], ["Al", 0.07, -1.56, 2.79], ["Al", 0.07, 1.56, 2.79], ["Al", 0.06, 1.63, -2.76]], "0": [["N", -0.55, -1.56, 1.03], ["N", -0.55, 1.56, 1.04], ["N", -0.49, 0.0, -1.97], ["N", 2.1, 0.0, 0.0], ["N", -2.82, 0.0, -0.02], ["Al", -2.39, 0.0, -1.88], ["Al", -2.42, 1.59, 0.95], ["Al", -2.42, -1.59, 0.95], ["Al", 2.57, 0.0, -1.85], ["Sc", 0.06, 3.17, -0.02], ["Sc", 0.06, -3.18, -0.02], ["Al", 0.11, 1.57, 2.77], ["Al", 0.11, -1.57, 2.77], ["Al", 2.62, 1.59, 0.93], ["Al", 2.62, -1.59, 0.93], ["Al", 0.09, 1.61, -2.78]], "-1": [["N", -0.57, -1.59, 1.08], ["N", -0.55, 1.64, 1.05], ["N", -0.5, 0.04, -2.08], ["N", 2.21, 0.04, -0.01], ["N", -2.81, 0.03, -0.04], ["Al", -2.41, -1.56, 0.94], ["Al", -2.36, 0.04, -1.9], ["Al", -2.4, 1.63, 0.93], ["Sc", 0.09, -3.09, -0.04], ["Al", 0.12, -1.55, 2.77], ["Al", 2.58, 0.04, -1.86], ["Al", 0.1, -1.56, -2.78], ["Al", 0.12, 1.62, 2.75], ["Sc", 0.09, 3.19, -0.03], ["Al", 2.65, -1.54, 0.91], ["Al", 2.65, 1.62, 0.92]], "-2": [["N", -0.76, 0.0, -1.97], ["N", -0.82, 1.53, 1.23], ["N", -0.82, -1.54, 1.22], ["N", 2.2, 0.0, 0.12], ["Al", 2.4, 0.0, -1.76], ["Sc", -0.12, 3.02, 0.08], ["Sc", -0.12, -3.02, 0.08], ["Al", -0.1, 1.6, -2.61], ["Al", -0.1, -1.61, -2.61], ["Al", 2.47, 1.6, 1.05], ["Al", 2.46, -1.6, 1.05], ["N", -3.15, 0.0, 0.08], ["Al", -2.61, 0.0, -1.75], ["Al", -2.64, 1.55, 1.07], ["Al", -2.64, -1.55, 1.07], ["Al", -0.11, 1.56, 2.89]]}}}, "notes": {"on all the methods": ["Charges from +2 to −4 were calculated, in a supercell of 64 atoms whose images lie 9.8 Å apart. There, at one mean-value k-point, away from Γ, VASP relaxed 174 defect structures with PBEsol, and then, with r²SCAN, the best at each charge that the defect held. A relaxation stops, often at its first step in the second functional, once it is predicted to gain under 4 meV more in the first or 8 meV in the second (16 after its first step), and that gain is counted. One that runs out of steps may have up to 50 meV left. The size correction (after Kumagai and Oba) uses a static permittivity of 8.4 to 10.1 by axis. Of the structures in PBEsol, 28 began from random distortions on the reported site, at charges of +2, +1, 0, −1 and −2. Where PBEsol left other forms near the best there, the lowest few were relaxed in r²SCAN too. Last, three in PBEsol began from the best structure of a nearby charge. That stage found no clearly lower state that is counted. Since the first supercell's size can decide between close structures, one more of them, at a charge of −1, was relaxed in r²SCAN in a larger one too. No clearly lower state came of that. Each of three sites of Al had its own search through the charges. The numbers here are for the site Al2, on which the defect costs least in r²SCAN, to within 0.05 eV, at a charge of 0. Of the five sites that Al has, only three were calculated.", "The levels on the other sites are only for information, and are from r²SCAN's energies in the first supercell, counted from HSE06's valence-band top.", "Only the nearest neighbours are listed, so longer bonds may be left out.", "An element's sites are numbered in the order in which the structure lists them.", "Every value leaves out spin–orbit coupling, which in r²SCAN hardly changes the host's gap.", "The host was relaxed with its symmetry kept. On a coarser k-mesh that both codes took, VASP's gap with the supercell's PAW files differs from our DFT code's in HSE06 by −0.011 eV (−0.2%), and in DD-RSH-CAM by −0.051 eV (−0.8%). The conduction-band bottom is set by our DFT code's gap, so depths below it from VASP's cells would change by as much against VASP's own.", "DD-RSH-CAM's share of exact exchange comes from the electronic permittivity in r²SCAN, and wasn't made self-consistent. Fitted to the screening in the random-phase approximation on r²SCAN's bands, its inverse range is 1.42 Å⁻¹.", "The search can still miss a lower structure. In 91 settled defects of a random sample, twelve further random starting structures at each charge that they held lowered the least energy at some Fermi level by over 0.1 eV in 11, in r²SCAN's first supercell. The median of those falls was 0.4 eV (17% of the gap), and the largest 1.9 eV. Counting unstable charges too, 27 of 424 states fell by over 0.1 eV. This record's values include no such further random structures.", "To scale any error here, 0.1 eV is 1.9% of this crystal's gap in HSE06. The tests and other runs of ours that the methods' notes cite mostly used earlier builds of the programs."], "on r²SCAN": ["Aligned by the mean electrostatic potential, HSE06's valence-band top lies 0.62 eV below r²SCAN's, and its conduction-band bottom 0.05 eV above r²SCAN's, whose gap is 4.67 eV with the supercell's settings. Unless it is said below, a deep level stays put while those edges move, so its depth changes by that edge's shift.", "With r²SCAN, VASP also relaxed the states that are stable or nearly so in a larger supercell, of 128 atoms whose images lie 11.9 Å apart, and corrected them likewise. That changed their energies by −0.06 eV at +2, −0.07 eV at +1, −0.09 eV at 0, −0.07 eV at −1 and +0.12 eV at −2. The results include those changes, while the structures and the relaxation that follows a capture are the first cell's. Any other charge takes the change of the nearest one that was repeated. Counting from the valence-band top, the first cell alone gave (+2/+1) at 1.83 eV; (+1/0) at 2.77 eV; (0/−1) at 4.32 eV; (−1/−2) at 4.96 eV. A still larger cell might move (−1/−2) by up to as much again, either way.", "At a charge of +2, it has 4 N at 1.80 to 1.87 Å, where Al had 4 N at 1.87 to 1.95 Å. At a charge of +1, with one unpaired electron and 91% of the atoms' spin on one V, it has 4 N at 1.87 to 1.97 Å, where Al had 4 N at 1.87 to 1.95 Å. At a charge of 0, with two unpaired electrons and 95% of the atoms' spin on one V, it has 4 N at 1.95 to 2.10 Å, where Al had 4 N at 1.87 to 1.95 Å. At a charge of −1, with three unpaired electrons and 90% of the atoms' spin on one V, it has 4 N at 2.01 to 2.21 Å, where Al had 4 N at 1.87 to 1.95 Å. At a charge of −2, with four unpaired electrons and 85% of the atoms' spin on one V, it has 4 N at 2.12 to 2.20 Å, where Al had 4 N at 1.87 to 1.95 Å.", "These energies put the crystal 84 meV per atom above its competing phases of other formulas, so it is taken as level with them, which narrows the chemical potentials' range or fixes them.", "At a charge of 0 the defect can capture a hole from the valence-band top, which frees 2.76 eV. The atoms then move, by 0.9 amu^½ Å in mass-weighted distance, and give 0.73 eV to phonons, so the emission peaks at 2.03 eV. Of that relaxation, 0.23 eV is the correction for the cell's size, mostly for the ions' polarisation beyond it. The motion and its forces are only those within the cell. By the forces that set off that motion, the phonons' mean energy is 82 meV, and so the Huang–Rhys factor is 8.9. That makes the band 0.58 eV wide at half its height in the cold, and 0.60 eV at 300 K. The two states' parabolas cross 1.4 eV up, which is the classical barrier to capture without light. Any error in HSE06's gap passes into these energies. Stiff modes rule the phonons' mean energy, so the Huang–Rhys factor is a lower bound. This isn't the light of a transition within V's own d or f shells, which wasn't calculated. The hole is taken from its band's edge, though by this method it first traps itself in this crystal, by 0.40 eV, which would lower the zero-phonon line by as much. In our tests of an earlier version of this method in GaN, emission peaks were 0.15 to 0.9 eV too low, or 4 to 26% of its gap.", "Where V has a partly filled d or f shell, its levels are less sure, since r²SCAN misplaces such a shell. That near the conduction-band bottom, and at so high a charge, (−1/−2) may not lie in the gap at all, given the error of the correction for the cell's size.", "With the Fermi level at the valence-band top, the formation energy is 23.29 eV at a charge of −4. By these runs that charge is never stable, and in a larger cell the defect may not keep it.", "N₂ is taken as no richer than at 1000 K and 1 bar, and all else is at 0 K. With the Fermi level less than 1.68 eV above the valence-band top its energy is below zero, so it would form until it had pushed the Fermi level back. No growth is in equilibrium with so unstable a crystal. ", "The size correction reaches 2.0 eV in the first supercell, so the energy at a charge of −3 is less sure. HSE06 often makes so wide a gap too narrow, by a few tenths of an eV or, in the widest, by over 2 eV, so levels may lie further from one edge or both than is given, and one just inside the true gap may be missed. The edges' error also passes into the formation energies of charged states, and of those with a shallow or localised carrier.", "The chemical potentials rest on energies at 0 K in r²SCAN, by our DFT code, of the elements, the host and any competing phases, each relaxed within its symmetry and searched for lower magnetic states in small cells. Those phases were picked from lists of known and predicted crystals by earlier calculations and learned potentials' estimates, so one may have been missed. Unmeasured cells that seem to be only the host with a little of the guest weren't counted.", "The formation energy depends only on the difference between the two chemical potentials, and other pairs may give the same."], "on HSE06": ["Our DFT code then relaxed the perfect cell and seven of the defect's structures in HSE06, on the same lattice. The perfect cell's atoms moved by up to 0.01 Å, which gained 0.01 eV, and the defect's structures were given the same moves beforehand. The valence-band top and the gap of 5.35 eV are HSE06's by our DFT code for the crystal's own cell, whose atoms were relaxed likewise, but on a k-mesh and with its symmetry kept. That hardly changed the gap.", "At each structure's end our DFT code searched for a lower electronic state, with the net spin free. The atoms were held in that search, so it can miss a state that is lower only once they have moved. For the states that count it found none more than 0.03 eV lower.", "With r²SCAN, VASP also relaxed the states that are stable or nearly so in a larger supercell, of 128 atoms whose images lie 11.9 Å apart, and corrected them likewise. That changed their energies by −0.06 eV at +2, −0.07 eV at +1, −0.09 eV at 0, −0.07 eV at −1 and +0.12 eV at −2. HSE06 wasn't run in that cell, and its energies at those charges are given the same changes. A still larger cell might move a level by up to as much again, either way. Any other charge takes the change of the nearest one that was repeated.", "Counting from the valence-band top, the study from r²SCAN's energies, in the same gap, has (+2/+1) at 1.82 eV; (+1/0) at 2.76 eV; (0/−1) at 4.34 eV; (−1/−2) at 5.15 eV.", "At a charge of +2, it has 4 N at 1.78 to 1.86 Å, where Al had 4 N at 1.88 to 1.95 Å. At a charge of +1, with one unpaired electron and 91% of the atoms' spin on one V, it has 4 N at 1.85 to 1.95 Å, where Al had 4 N at 1.88 to 1.95 Å. At a charge of 0, with two unpaired electrons and 88% of the atoms' spin on one V, it has 4 N at 1.93 to 2.08 Å, where Al had 4 N at 1.88 to 1.95 Å. At a charge of −1, with three unpaired electrons and 79% of the atoms' spin on one V, it has 4 N at 2.00 to 2.21 Å, where Al had 4 N at 1.88 to 1.95 Å. At a charge of −2, with four unpaired electrons and 70% of the atoms' spin on one V, it has 4 N at 2.11 to 2.22 Å, where Al had 4 N at 1.88 to 1.95 Å.", "The defect's own relaxation in HSE06 gained 0.02 eV at +2, 0.02 eV at +1, 0.01 eV at 0, 0.01 eV at −1, 0.01 eV at −2, 0.02 eV at −3 and 0.01 eV at −4.", "Of that relaxation, 0.24 eV is the correction for the cell's size, mostly for the ions' polarisation beyond it. The motion and its forces are only those within the cell. By the forces that set off that motion, the phonons' mean energy is 94 meV, and so the Huang–Rhys factor is 9.2. That makes the band 0.67 eV wide at half its height in the cold, and 0.69 eV at 300 K. The two states' parabolas cross 1.2 eV up, which is the classical barrier to capture without light. Any error in HSE06's gap passes into these energies. Stiff modes rule the phonons' mean energy, so the Huang–Rhys factor is a lower bound. This isn't the light of a transition within V's own d or f shells, which wasn't calculated. This hybrid's light, as it's calculated here, wasn't checked against measurement.", "Where V has a partly filled d or f shell, its levels are less sure, since its starting structures and spins come from semilocal functionals, and a hybrid too can misplace such a shell. That near the conduction-band bottom, and at so high a charge, (−1/−2) may not lie in the gap at all, given the error of the correction for the cell's size.", "HSE06 often makes so wide a gap too narrow, by a few tenths of an eV or, in the widest, by over 2 eV, so levels may lie further from one edge or both than is given, and one just inside the true gap may be missed."], "on DD-RSH-CAM": ["Our DFT code then relaxed the perfect cell and seven of the defect's structures in DD-RSH-CAM, on the same lattice. The perfect cell's atoms moved by up to 0.01 Å, which gained 0.01 eV, and the defect's structures were given the same moves beforehand. The valence-band top and the gap of 6.00 eV are DD-RSH-CAM's by our DFT code for the crystal's own cell, whose atoms were relaxed likewise, but on a k-mesh and with its symmetry kept. That hardly changed the gap. DD-RSH-CAM's share of exact exchange falls from 100% at short range to 22% at long range, which is the inverse of the crystal's electronic permittivity, and is half way between at 0.3 Å.", "At each structure's end our DFT code searched for a lower electronic state, with the net spin free. The atoms were held in that search, so it can miss a state that is lower only once they have moved. For the states that count it found none more than 0.03 eV lower.", "With r²SCAN, VASP also relaxed the states that are stable or nearly so in a larger supercell, of 128 atoms whose images lie 11.9 Å apart, and corrected them likewise. That changed their energies by −0.06 eV at +2, −0.07 eV at +1, −0.09 eV at 0, −0.07 eV at −1 and +0.12 eV at −2. DD-RSH-CAM wasn't run in that cell, and its energies at those charges are given the same changes. A still larger cell might move a level by up to as much again, either way. Any other charge takes the change of the nearest one that was repeated.", "As the Fermi level rises through the gap, the defect's charge goes from +2 to +1, then 0, then −1, then −2. (+2/+1) lies 1.42 eV above the valence-band top and 4.58 eV below the conduction-band bottom. (+1/0) lies 2.46 eV above the valence-band top and 3.55 eV below the conduction-band bottom. (0/−1) lies 4.80 eV above the valence-band top and 1.21 eV below the conduction-band bottom. (−1/−2) lies 5.96 eV above the valence-band top and 0.04 eV below the conduction-band bottom.", "Counting from the valence-band top, the study from r²SCAN's energies, in HSE06's gap of 5.3 eV, has (+2/+1) at 1.82 eV; (+1/0) at 2.76 eV; (0/−1) at 4.34 eV; (−1/−2) at 5.15 eV. That puts (+2/+1) 3.53 eV, (+1/0) 2.59 eV, (0/−1) 1.01 eV and (−1/−2) 0.20 eV below HSE06's conduction-band bottom.", "At a charge of +2, it has 4 N at 1.77 to 1.85 Å, where Al had 4 N at 1.87 to 1.96 Å. At a charge of +1, with one unpaired electron and 93% of the atoms' spin on one V, it has 4 N at 1.85 to 1.95 Å, where Al had 4 N at 1.87 to 1.96 Å. At a charge of 0, with two unpaired electrons and 90% of the atoms' spin on one V, it has 4 N at 1.94 to 2.08 Å, where Al had 4 N at 1.87 to 1.96 Å. At a charge of −1, with three unpaired electrons and 83% of the atoms' spin on one V, it has 4 N at 2.03 to 2.22 Å, where Al had 4 N at 1.87 to 1.96 Å. At a charge of −2, with four unpaired electrons and 72% of the atoms' spin on one V, it has 4 N at 2.12 to 2.24 Å, where Al had 4 N at 1.87 to 1.96 Å.", "The defect's own relaxation in DD-RSH-CAM gained 0.05 eV at +2, 0.03 eV at +1, 0.01 eV at 0, 0.03 eV at −1, 0.03 eV at −2, 0.19 eV at −3 and 0.10 eV at −4.", "At a charge of +1 the defect can capture an electron from the conduction-band bottom, which frees 3.55 eV. The atoms then move, by 1.0 amu^½ Å in mass-weighted distance, and give 0.92 eV to phonons, so the emission peaks at 2.62 eV. Of that relaxation, 0.24 eV is the correction for the cell's size, mostly for the ions' polarisation beyond it. The motion and its forces are only those within the cell. By the forces that set off that motion, the phonons' mean energy is 94 meV, and so the Huang–Rhys factor is 9.8. That makes the band 0.69 eV wide at half its height in the cold, and 0.71 eV at 300 K. The two states' parabolas cross 1.9 eV up, which is the classical barrier to capture without light. Any error in DD-RSH-CAM's gap passes into these energies. Stiff modes rule the phonons' mean energy, so the Huang–Rhys factor is a lower bound. This isn't the light of a transition within V's own d or f shells, which wasn't calculated. This hybrid's light, as it's calculated here, wasn't checked against measurement.", "Where V has a partly filled d or f shell, its levels are less sure, since its starting structures and spins come from semilocal functionals, and a hybrid too can misplace such a shell. That near the conduction-band bottom, and at so high a charge, (−1/−2) may not lie in the gap at all, given the error of the correction for the cell's size."]}, "run_times": ["HSE06 single point, with a search for lower states, in our DFT code, 2 runs (64 atoms): 113 to 258 s each on 8 vCPUs (AMD EPYC, Intel Xeon).", "HSE06 relaxation, with a search for lower states, in our DFT code, 8 runs (64 atoms): 65 to 766 s each on 8 vCPUs (AMD EPYC, Intel Xeon).", "HSE06 band edges of the host in our DFT code (16 atoms): 15 s on 16 vCPUs (AMD EPYC).", "HSE06 relaxation of the host's own cell in our DFT code (16 atoms): 73 s on 8 vCPUs (Intel Xeon).", "HSE06 band edges of the host in our DFT code (16 atoms): 43 s on 8 vCPUs (AMD EPYC).", "DD-RSH-CAM single point, with a search for lower states, in our DFT code, 2 runs (64 atoms): 198 to 345 s each on 8 vCPUs (AMD EPYC, Intel Xeon).", "DD-RSH-CAM relaxation, with a search for lower states, in our DFT code, 8 runs (64 atoms): 95 to 1,170 s each on 8 vCPUs (AMD EPYC, Intel Xeon).", "DD-RSH-CAM band edges of the host in our DFT code (16 atoms): 23 s on 16 vCPUs (AMD EPYC).", "DD-RSH-CAM relaxation of the host's own cell in our DFT code (16 atoms): 127 s on 8 vCPUs (Intel Xeon).", "DD-RSH-CAM band edges of the host in our DFT code (16 atoms): 192 s on 8 vCPUs (Intel Xeon).", "HSE06 single point of a reference in our DFT code, 2 runs (1 atoms): 12 to 29 s each on 8 vCPUs (AMD EPYC).", "r²SCAN single point, with a search for lower states, in our DFT code, 6 runs (64 atoms): 20 to 187 s each on 8 vCPUs (AMD EPYC, Intel Xeon).", "r²SCAN single point of a reference in our DFT code, 2 runs (1 atoms): 3 to 5 s each on 8 vCPUs (AMD EPYC, Intel Xeon).", "G₀W₀ of the host in our DFT code (16 atoms): 19 s on 16 vCPUs (AMD EPYC).", "G₀W₀ of a doped supercell in our DFT code (64 atoms): 21 s on 16 vCPUs (AMD EPYC)."]}